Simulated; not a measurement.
{"formula": "CaLa4Mg", "space_group": "P4/mmm", "property": "a calculation that gave no result", "of": {"calculation": "magnetocrystalline anisotropy", "settings": {"functional": "r2SCAN", "self-consistent": false}}, "method": {"name": "magnetocrystalline anisotropy, for the crystal as relaxed in r²SCAN", "program": "dft"}, "caution": "The crystal's structure or ground state is in some doubt; see the notes after the results.", "structure": {"cell": {"a": 3.837, "c": 15.113}, "sites": [["Ca", "1a", 0, 0, 0], ["La", "2g", 0, 0, 0.356], ["La", "2h", 0.5, 0.5, 0.1897], ["Mg", "1d", 0.5, 0.5, 0.5]], "relaxed_in": "r²SCAN", "starting_structure": "a calculated one from the Alexandria database"}, "ground_state": {"method": "r²SCAN", "program": "dft", "energy_above_hull_meV_per_atom": 32, "magnetic_order": "antiferromagnetic"}, "notes_on_the_results": {"notes": ["The anisotropy is not settled, since the spins' response to spin–orbit coupling could not be solved.", "The remaining notes are on the crystal's structure and ground state.", "DFT often gives a metal weak moments that the real one lacks, so this one's may not be real.", "In its magnetic order, a distortion shifts atoms by up to 0.01 Å, which is averaged out in the structure that is given."]}, "run_times": {"this_calculation": ["r²SCAN single point with force-theorem magnetic anisotropy, stopped by an error, 2 runs (12 atoms, 120 k-points, spin-polarised): 2.4 to 6.6 min each on 16 vCPUs (AMD EPYC)."]}}